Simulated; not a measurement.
{"formula": "C14H20N2O4", "space_group": "C2/c", "property": "electric field gradients and quadrupole couplings", "method": {"name": "r²SCAN+rVV10", "program": "dft", "known_error": "In our tests on 74 crystals, 83 quadrupole couplings of various elements lay typically 10% from the measured ones, and within 25% four times in five, though small ones can be far off."}, "notes": ["The gradients are for atoms at rest. Vzz is the tensor's principal value of largest size. A coupling is the size of eQVzz/h, for the isotope's tabulated quadrupole moment Q (Stone, IAEA, INDC(NDS)-0833, 2021). A site's number counts its element's sites in the structure's order.", "Our tests had no ²H, and no ¹⁴N in a molecule. Where water or a CH₃, NH₃ or NH₄ group turns, a measured coupling is an average, and can be far smaller.", "The remaining notes are on the crystal's structure and ground state.", "In a crystal of molecules, the gap in r²SCAN+rVV10 was typically 35 to 45% narrower than by G₀W₀ in our tests."], "caution": "Some of these results are doubtful; see the notes after them.", "values": {"sites": {"C1": {"Vzz_1e21_V_per_m2": 3.04, "asymmetry": 0.47}, "C2": {"Vzz_1e21_V_per_m2": 4.76, "asymmetry": 0.32}, "C3": {"Vzz_1e21_V_per_m2": 4.29, "asymmetry": 0.65}, "C4": {"Vzz_1e21_V_per_m2": -0.76, "asymmetry": 0.77}, "C5": {"Vzz_1e21_V_per_m2": 0.197, "asymmetry": 0.56}, "C6": {"Vzz_1e21_V_per_m2": 4.6, "asymmetry": 0.13}, "C7": {"Vzz_1e21_V_per_m2": -0.69, "asymmetry": 0.96}, "H1": {"Vzz_1e21_V_per_m2": 3.17, "asymmetry": 0.11, "isotope": "2H", "quadrupole_coupling_size_MHz": 0.219, "highest_NQR_line_MHz": 0.17}, "H2": {"Vzz_1e21_V_per_m2": 2.74, "asymmetry": 0.06, "isotope": "2H", "quadrupole_coupling_size_MHz": 0.189, "highest_NQR_line_MHz": 0.145}, "H3": {"Vzz_1e21_V_per_m2": 2.81, "asymmetry": 0.03, "isotope": "2H", "quadrupole_coupling_size_MHz": 0.194, "highest_NQR_line_MHz": 0.147}, "H4": {"Vzz_1e21_V_per_m2": 2.68, "asymmetry": 0.09, "isotope": "2H", "quadrupole_coupling_size_MHz": 0.185, "highest_NQR_line_MHz": 0.143}, "H5": {"Vzz_1e21_V_per_m2": 2.79, "asymmetry": 0.03, "isotope": "2H", "quadrupole_coupling_size_MHz": 0.193, "highest_NQR_line_MHz": 0.146}, "H6": {"Vzz_1e21_V_per_m2": 2.77, "asymmetry": 0.03, "isotope": "2H", "quadrupole_coupling_size_MHz": 0.191, "highest_NQR_line_MHz": 0.145}, "H7": {"Vzz_1e21_V_per_m2": 2.7, "asymmetry": 0.1, "isotope": "2H", "quadrupole_coupling_size_MHz": 0.186, "highest_NQR_line_MHz": 0.144}, "H8": {"Vzz_1e21_V_per_m2": 2.81, "asymmetry": 0.04, "isotope": "2H", "quadrupole_coupling_size_MHz": 0.194, "highest_NQR_line_MHz": 0.148}, "H9": {"Vzz_1e21_V_per_m2": 2.86, "asymmetry": 0.02, "isotope": "2H", "quadrupole_coupling_size_MHz": 0.198, "highest_NQR_line_MHz": 0.149}, "H10": {"Vzz_1e21_V_per_m2": 2.72, "asymmetry": 0.03, "isotope": "2H", "quadrupole_coupling_size_MHz": 0.188, "highest_NQR_line_MHz": 0.142}, "O1": {"Vzz_1e21_V_per_m2": -16.8, "asymmetry": 0.05, "isotope": "17O", "quadrupole_coupling_size_MHz": 10.4, "highest_NQR_line_MHz": 3.11}, "O2": {"Vzz_1e21_V_per_m2": -17.9, "asymmetry": 0.11, "isotope": "17O", "quadrupole_coupling_size_MHz": 11.1, "highest_NQR_line_MHz": 3.31}, "N": {"Vzz_1e21_V_per_m2": -5.05, "asymmetry": 0.6, "Vzz_axis": "at 85° to the line to its nearest atom, an H", "isotope": "14N", "quadrupole_coupling_size_MHz": 2.5, "highest_NQR_line_MHz": 2.25}}}, "structure": {"cell": {"a": 12.816, "b": 8.856, "c": 11.617, "beta": 99.97}, "sites": [["C", "8f", 0.0582, 0.2144, 0.2815], ["C", "8f", 0.1119, 0.2304, 0.9419], ["C", "8f", 0.1195, 0.0417, 0.7879], ["C", "8f", 0.1232, 0.3901, 0.985], ["C", "8f", 0.1327, 0.191, 0.8269], ["C", "8f", 0.1597, 0.302, 0.7436], ["C", "8f", 0.1777, 0.2474, 0.6248], ["H", "8f", 0.063, 0.0523, 0.4211], ["H", "8f", 0.0702, 0.3089, 0.3426], ["H", "8f", 0.0629, 0.4603, 0.9322], ["H", "8f", 0.1104, 0.2288, 0.2176], ["H", "8f", 0.1147, 0.3949, 0.0766], ["H", "8f", 0.103, 0.2079, 0.5735], ["H", "8f", 0.1359, 0.0135, 0.7021], ["H", "8f", 0.1991, 0.4375, 0.9732], ["H", "8f", 0.2067, 0.3418, 0.5796], ["H", "8f", 0.2339, 0.1539, 0.6312], ["O", "8f", 0.0835, 0.132, 0.0071], ["O", "8f", 0.166, 0.4387, 0.7642], ["N", "8f", 0.086, 0.0741, 0.343]], "relaxed_in": "r²SCAN+rVV10", "starting_structure": "a measured one from the Crystallography Open Database"}, "ground_state": {"method": "r²SCAN+rVV10", "program": "dft", "energy_above_hull_meV_per_atom": 166, "magnetic_order": "none"}, "notes_on_the_results": {"notes": ["By Löwdin's projections, N's p orbital along the axis of Vzz holds 1.51 electrons, and the two across it 1.24 each on average. These counts move charge from anions to cations, so they compare only between sites with like neighbours, and to about 0.03 electron. In our tests such counts followed large changes of a gradient, but not always those of about 10%.", "Where the asymmetry is near 1, Vzz's sign and axis say little.", "The remaining notes are on the crystal's structure and ground state.", "Its volume ends 9% smaller and its cell's a ends 7% shorter than in the measured structure from which it began. The calculation leaves out thermal and zero-point expansion."]}, "run_times": {"this_property": ["r²SCAN+rVV10 single point with electric field gradients (80 atoms, 72 k-points): 19 s on 16 vCPUs (AMD EPYC).", "r²SCAN+rVV10 single point (80 atoms, 72 k-points): 33 s on 16 vCPUs (AMD EPYC).", "Together these used 14 vCPU-minutes."]}}